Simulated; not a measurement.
{"formula": "C15H11ClO2", "space_group": "P-1", "property": "orbital make-up of the electronic states", "method": {"name": "r²SCAN+rVV10, with Löwdin's projections of the states", "program": "our DFT code", "known_error": "In our tests on 61 crystals, our DFT code and VASP agreed within 0.05 eV on a centre and 1 point on a share nine times in ten, but another choice of orbitals often changes a share by 10 to 60% of itself, and typically moves a centre by 0.1 eV, or by 0.3 for an early metal's d and 0.7 for a metal's p."}, "notes": ["Our DFT code projects the states on free atoms' orbitals, made orthogonal by Löwdin's method, and our own script averages over energy, so counts and shares are approximate.", "A shell's centre is the mean energy of the middle 80% of its filled states, over all its element's atoms, and its marks are the means around their 10% and 90% points. Its count includes its share of the bonds, so a formally empty shell has one too.", "What a shell has below the lowest energy that is counted, as in the 2s bands of N, O and F, is left out, so its count can be short.", "Energies are from the valence-band top, and states are counted down to −12 eV. A shell may have gaps between its marks, so its centre is a mean and needn't be a level. Weight in a distant band can pull a mark far out, and the centre too.", "The shares of the highest filled and the lowest empty state are means over any states that are degenerate with them. Those within 0.3 eV can differ, since a flatter band nearby can outweigh that state.", "The rest of the states lies in shells that aren't named, such as most elements' outer s, or in no orbital, as between the atoms.", "The remaining notes are on the crystal's structure and ground state.", "In a crystal of molecules, the gap in r²SCAN+rVV10 was typically 35 to 45% narrower than by G₀W₀ in our tests."], "structure": {"cell": {"a": 6.072, "b": 7.039, "c": 12.934, "alpha": 89.99, "beta": 94.53, "gamma": 89.76}, "sites": [["C", "2i", -0.0117, 0.3834, 0.3199], ["C", "2i", 0.0737, 0.3442, 0.2258], ["C", "2i", 0.1174, 0.1074, 0.7214], ["C", "2i", 0.1163, 0.3421, 0.4107], ["C", "2i", 0.1828, 0.1392, 0.6221], ["C", "2i", 0.2405, 0.1308, 0.9194], ["C", "2i", 0.2597, 0.1578, 0.806], ["C", "2i", 0.2839, 0.2661, 0.2202], ["C", "2i", 0.3283, 0.2662, 0.4082], ["C", "2i", 0.389, 0.2188, 0.6075], ["C", "2i", 0.4105, 0.2291, 0.312], ["C", "2i", 0.4217, 0.7182, 0.1039], ["C", "2i", 0.4622, 0.2425, 0.7921], ["C", "2i", 0.47, 0.7287, 0.3061], ["C", "2i", 0.4774, 0.2382, 0.5039], ["H", "2i", 0.0411, 0.9578, 0.269], ["H", "2i", 0.0492, 0.3708, 0.4838], ["H", "2i", 0.0881, 0.189, 0.9467], ["H", "2i", 0.0739, 0.0961, 0.5563], ["H", "2i", 0.1754, 0.5561, 0.6778], ["H", "2i", 0.253, -0.0205, 0.9401], ["H", "2i", 0.2712, 0.8055, 0.0906], ["H", "2i", 0.3469, 0.2372, 0.1456], ["H", "2i", 0.3104, 0.6683, 0.3186], ["H", "2i", 0.376, 0.5691, 0.092], ["H", "2i", 0.4246, 0.8296, 0.6899], ["O", "2i", 0.3219, 0.7663, 0.5024], ["O", "2i", 0.4231, 0.2326, 0.9697], ["Cl", "2i", 0.0889, 0.607, 0.8876]], "relaxed_in": "r²SCAN+rVV10", "starting_structure": "a measured one from the Crystallography Open Database"}, "values": {"filled_shells": {"C 2p": {"electrons_per_atom": 2.8, "centre_eV": -4.84, "lower_mark_eV": -9.5, "upper_mark_eV": -1.0}, "H 1s": {"electrons_per_atom": 0.7, "centre_eV": -5.66, "lower_mark_eV": -9.9, "upper_mark_eV": -2.1}, "O 2p": {"electrons_per_atom": 4.5, "centre_eV": -3.21, "lower_mark_eV": -7.0, "upper_mark_eV": -0.3}, "Cl 3p": {"electrons_per_atom": 5.1, "centre_eV": -3.27, "lower_mark_eV": -6.6, "upper_mark_eV": -1.4}}, "shares_within_0.3_eV_of_the_valence_band_top_percent": {"C 2p": 40, "O 2p": 38, "H 1s": 18, "Cl 3p": 2, "the rest": 2}, "shares_within_0.3_eV_of_the_conduction_band_bottom_percent": {"C 2p": 74, "O 2p": 20, "Cl 3p": 2, "H 1s": 1, "the rest": 4}, "shares_of_the_highest_filled_state_percent": {"C 2p": 43, "O 2p": 34, "H 1s": 18, "Cl 3p": 3, "the rest": 2}, "shares_of_the_lowest_empty_state_percent": {"C 2p": 71, "O 2p": 23, "Cl 3p": 2, "H 1s": 2, "the rest": 3}}, "ground_state": {"method": "r²SCAN+rVV10", "program": "our DFT code", "energy_above_hull_meV_per_atom": 230, "magnetic_order": "none"}, "notes_on_the_results": {"notes": ["The remaining notes are on the crystal's structure and ground state.", "Its volume ends 8% smaller than in the measured structure from which it began. The calculation leaves out thermal and zero-point expansion."]}, "run_times": {"this_property": ["Our DFT code, r²SCAN+rVV10 single point with density of states (58 atoms, 48 k-points, 360-point k-mesh for the density of states): 1.7 min on 16 vCPUs (AMD EPYC)."]}}